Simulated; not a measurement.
{"formula": "Ca3Ta4O12F2", "space_group": "R-3m", "property": "spin–orbit splittings at the band edges", "method": {"name": "r²SCAN with spin–orbit coupling", "program": "dft", "known_error": "In our tests on 11 semiconductors with no atom heavier than tellurium, r²SCAN's split-off energies were typically 5% under the measured ones (in Carrier and Wei, arXiv:cond-mat/0403409), while its gaps are usually too narrow, and its spin splittings have had only one test against measurement (Sakano et al., arXiv:1205.3005)."}, "notes": ["The bands, and so the gap, were made self-consistent with spin–orbit coupling, with no atom moved.", "The crystal has an inversion, which with time reversal keeps every level twofold, so no band's spins are split.", "Coordinates of k are in the reciprocal axes of the conventional cell.", "The remaining notes are on the crystal's structure and ground state.", "In a wide-gap oxide of Ti, V, Nb, Ta, Mo or W, the gap in r²SCAN is typically 0 to 15% below the measured edge of absorption, by our tests."], "caution": "The crystal's structure or ground state is in some doubt; see the notes after the results.", "structure": {"cell": {"a": 7.422, "c": 17.81}, "sites": [["Ca", "9d", 0.5, 0, 0.5], ["Ta", "3b", 0, 0, 0.5], ["Ta", "9e", 0.5, 0, 0], ["O", "18h", 0.1236, 0.8764, 0.6913], ["O", "18h", 0.1302, 0.8698, 0.4415], ["F", "6c", 0, 0, 0.138]], "relaxed_in": "r²SCAN", "starting_structure": "a calculated one from the Materials Project"}, "values": {"r²SCAN_gap_without_the_coupling_eV": 4.01, "r²SCAN_gap_with_the_coupling_eV": 3.92, "valence_top_at": "near k = (0.33, 0.33, 0)", "conduction_bottom_at": "Γ", "valence_spin_splitting_meV": 0, "valence_spin_splitting_coefficient_α_eV_Å": 0, "conduction_spin_splitting_meV": 0, "conduction_spin_splitting_coefficient_α_eV_Å": 0}, "ground_state": {"method": "r²SCAN", "program": "dft", "energy_above_hull_meV_per_atom": 21, "magnetic_order": "none"}, "notes_on_the_results": {"notes": ["Without the coupling, neither edge is a threefold level that lies clear of the other bands, so no split-off energy is given.", "The remaining notes are on the crystal's structure and ground state.", "Another structure of this formula, one from the Materials Project in space group P4_332, lies 18 meV per atom below the crystal."]}, "run_times": {"this_property": ["r²SCAN+SOC single point with band energies (21 atoms, 50 k-points, with a search for the band edges over many further k-points): 18 s on 16 vCPUs (AMD EPYC)."]}}